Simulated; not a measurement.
{"formula": "Ta2Pd3Se8", "space_group": "Pbam", "property": "point defect", "of": {"defect": "Ta vacancy"}, "method": {"name": "HSE06 supercell at one k-point, with the atoms held where r²SCAN left them after a search in PBEsol, and corrected for its size", "program": "VASP 6.6.1, with our DFT code for the band gap and the permittivities, and pydefect 0.10.1 for the correction"}, "notes": ["Charges from +3 to −5 were calculated, in a supercell of 78 atoms whose images lie 10.7 Å apart. There, at one mean-value k-point, away from Γ, VASP relaxed 70 defect structures with PBEsol, and then, with r²SCAN, the best at each charge that the defect held. A relaxation stops, often at its first step in the second functional, once it is predicted to gain under 4 meV more in the first or 8 meV in the second, and that gain is counted. One that runs out of steps may have up to 50 meV left. The size correction (after Kumagai and Oba) uses a static permittivity of 11.5 to 17.7 by axis.", "At a charge of −3 or above, the vacancy's holes can bond the anions around it in many ways. So further starting structures brought those anions together, or moved one towards the empty site. The most promising new structures, if any, were also relaxed in r²SCAN, and count where it finds them clearly lower. A still lower one isn't ruled out."], "caution": "Some of these results are doubtful; see the notes after them.", "values": {"host_band_gap_eV": 1.24, "stable_charges": [1, 0, -1], "transition_levels": [{"charges": "+1/0", "above_valence_band_eV": 0.64, "below_conduction_band_eV": 0.6}, {"charges": "0/-1", "above_valence_band_eV": 0.81, "below_conduction_band_eV": 0.43}]}, "structure": {"cell": {"a": 11.053, "b": 15.456, "c": 3.583}, "sites": [["Pd", "2a", 0, 0, 0], ["Pd", "4g", 0.1406, 0.2782, 0], ["Ta", "4h", 0.2007, 0.8769, 0.5], ["Se", "4g", 0.0322, 0.8434, 0], ["Se", "4g", 0.2223, 0.9996, 0], ["Se", "4h", 0.0679, 0.3759, 0.5], ["Se", "4h", 0.2334, 0.7134, 0.5]], "relaxed_in": "r²SCAN", "starting_structure": "a calculated one from the Materials Project"}, "ground_state": {"method": "r²SCAN", "program": "our DFT code", "energy_above_hull_meV_per_atom": 0, "magnetic_order": "none"}, "notes_on_the_results": {"notes": ["VASP then ran HSE06 on eight of the defect's structures and on the perfect cell, with the atoms held. Those are the states that were stable in r²SCAN or might become so, and the hybrid hasn't tested any other charge. The valence-band top is the perfect cell's highest level, moved by r²SCAN's step from its k-point to the true top, and the gap of 1.2 eV is HSE06's by our DFT code. These values leave out spin–orbit coupling, which narrows the ground state's gap by 0.02 eV.", "As the Fermi level rises through the gap, the defect's charge goes from +1 to 0, then −1. (+1/0) lies 0.64 eV above the valence-band top and 0.60 eV below the conduction-band bottom. (0/−1) lies 0.81 eV above the valence-band top and 0.43 eV below the conduction-band bottom.", "Counting from the valence-band top, the study from r²SCAN's energies, in the same gap, has (+1/0) at 0.56 eV; (0/−1) at 0.79 eV.", "At a charge of −1, one Pd atom nearby moves 1.0 Å towards the site, and then has 4 Se at 2.44 to 2.50 Å and 1 Ta at 2.88 Å, and 4 atoms have between them formed 2 Se–Se bonds of 2.48 Å. At a charge of 0, with one unpaired electron and 65% of the atoms' spin on two Pd and two Se, one Se atom nearby moves 2.9 Å, into the empty site, and then has 3 Se at 2.42 to 2.58 Å and 2 Pd at 2.85 to 2.88 Å. At a charge of +1, one Se atom nearby moves 3.1 Å, into the empty site, and then has 3 Se at 2.45 to 2.51 Å.", "In HSE06 some of the charge is in a band at a charge of +3, so that state is left out.", "At a charge of 0 and +1 it has in effect become Se on Ta's site beside a vacancy of Se. No barrier to that change was calculated, so a plain vacancy may persist, with other levels. Only the nearest neighbours are listed, so longer bonds may be left out.", "The charge 0 is stable by only 0.09 eV, which is within this method's error, so it may not be stable at all.", "The remaining notes are on the crystal's structure and ground state.", "At its size, the gap in r²SCAN is typically 20 to 40% too narrow, by our tests, and can be under half the real one."], "on_the_method": {"known_error": "This sort of defect wasn't checked systematically, but donors' levels deeper than 0.1 eV were 0.3 eV from measured ones on average, and anion vacancies' 0.5 eV."}}, "run_times": {"this_property": ["Our DFT code, r²SCAN single point (26 atoms, 20 k-points): 28 s on 4 vCPUs (AMD EPYC).", "Our DFT code, HSE06 single point with band energies (26 atoms, 24 k-points, bands at 5 k-points): 6.0 min on 32 vCPUs (AMD EPYC).", "Our DFT code, HSE06 single point (26 atoms, 24 k-points): 4.1 min on 32 vCPUs (AMD EPYC).", "Our DFT code, r²SCAN single point with band energies (26 atoms, 32 k-points, bands at 4 k-points): 44 s on 4 vCPUs (AMD EPYC).", "Our DFT code, r²SCAN DFPT Γ-point phonons, permittivity and Born charges with their ground state (26 atoms, 40 k-points, 144-point k-mesh for the density and further k-points of its own for the field's response): 18 s on one H100 GPU.", "pydefect, finite-size charge corrections, 97 runs: 2 to 6 s each on 4 vCPUs, summing to 5.2 min.", "Its runs, timed or not, include those on the perfect crystal, and the semilocal search for the defect's structures."]}}